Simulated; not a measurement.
{"formula": "TeO2", "space_group": "P4_12_12", "property": "relaxed structure and ground state", "method": {"name": "r²SCAN", "program": "VASP 6.6.1", "in_general": "The crystal is relaxed with density functional theory in VASP, a plane-wave PAW code, using r²SCAN, a meta-GGA functional, with spin. DFT starts from a learned potential's guess (PET-MAD or PET-OMat) where that lies near the starting structure, and from the starting structure too where the guess goes far. A few collinear magnetic orders are tried wherever a moment survives, and the relaxation keeps the starting symmetry unless such an order lowers it. All this is at 0 K, for perfectly ordered crystals, without zero-point energy, spin–orbit coupling, a Hubbard U or long-range dispersion forces. VASP gives the energies, forces and stresses, and our own optimiser moves the atoms and the cell, with the stress corrected for the finite cutoff."}, "structure": {"cell": {"a": 4.842, "c": 7.697}, "sites": [["Te", "4a", 0.0298, 0.0298, 0], ["O", "8b", 0.1384, 0.2624, 0.1834]], "relaxed_in": "r²SCAN", "starting_structure": "a measured one from the Crystallography Open Database", "before_relaxation": {"space_group": "P4_12_12", "cell": {"a": 4.808, "c": 7.612}, "sites": [["Te", "4a", 0.0268, 0.0268, 0], ["O", "8b", 0.1386, 0.2576, 0.1862]]}}, "values": {"volume_Å3_per_atom": 15.04, "density_g_per_cm3": 5.87, "formation_energy_eV_per_atom": -1.08, "cohesive_energy_eV_per_atom": 3.71, "band_gap_eV": 3.43, "least_direct_gap_eV": 3.49, "magnetic_order": "none"}, "measured": ["Measured at an unlisted temperature: a = 4.808 Å and c = 7.612 Å (Journal of Physics C 21, 4611, 1988; COD 1530871). The relaxed volume is 2.5% larger. In the measured cell, the relaxed fractional coordinates put every atom within 0.04 Å of its measured place."], "notes_on_the_results": {"notes": ["Relaxed TeO₂: space group P4_12_12, 12 atoms in the primitive cell, 15.04 Å³ per atom, 5.87 g/cm³", "Neighbours: Te has 4 O (2 at 1.88 and 2 at 2.13 Å, the nearest two 103° apart). O has 2 Te at 1.88 and 2.13 Å (139° apart).", "Formation energy: −1.080 eV per atom, from trigonal Te (space group P3_121) and O₂ molecules.", "Magnetism: no moments survive from a start with parallel spins.", "Band gap (r²SCAN): 3.43 eV, indirect, from a point near k = (0.33, 0, 0) to a point near k = (0.24, 0.24, 0). The least direct gap is 3.49 eV, at a point near k = (0.23, 0.23, 0). Here k is in the reciprocal axes of the conventional cell."]}, "run_times": {"this_calculation": ["VASP, r²SCAN single point, 2 runs (12 atoms): 98 s (108 k-points) and 3.0 min (36 k-points, spin-polarised, light settings) on 4 vCPUs (AMD EPYC).", "The learned potential PET-OMat, finite-difference Hessian to precondition DFT's relaxation (12 atoms): 8 s on 4 vCPUs (AMD EPYC).", "VASP, r²SCAN relaxation (12 atoms, 36 k-points, 4 steps): 4.1 min on 4 vCPUs (AMD EPYC).", "VASP, r²SCAN single point with band energies (12 atoms, 75 k-points, bands at 110 k-points): 5.5 min on 4 vCPUs (AMD EPYC).", "Together these used 57 vCPU-minutes."]}}